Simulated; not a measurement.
{"series": "NH3* + F* → NH2* + HF* on Ru(0001)", "what_changes": "the layer that covers the face", "about": "These values are gathered from the members' own records, and the series may have further members that aren't given here. A pair of members is compared in the methods that have both. The methods disagree on it if two put it in opposite orders, each by more than any stated margin, and it's otherwise too close to tell if one is within that margin. Signs are counted likewise. A percentage is null where the mean size is within the margin. Agreement between methods doesn't show that they're right.", "quantities": [{"quantity": "the top above the reactants, in eV", "methods_and_checks": ["Plane-wave PAW DFT. rev-vdW-DF2 made the structures and vibrations, from starts that learned potentials proposed, and r²SCAN+rVV10, optB88-vdW and RPBE are single points on those structures. optB88-vdW is close kin to rev-vdW-DF2, so their agreement shows little. RPBE has no dispersion, so it binds large fragments too weakly, to the slab and to each other. A star marks what is adsorbed. Energies are electronic, with no zero-point energy unless they say so. PET-MAD ran with D3 dispersion. A covered cell keeps its whole layer, and no barrier to getting through that is counted. Against 15 barriers of small molecules on Ru, Rh, Ir and NiAl, derived from measurements (three are those of functionals that match molecular beams, one of them RPBE), the mean absolute error was 0.41 eV (46% of the mean size) in rev-vdW-DF2, 0.50 (55%) in r²SCAN+rVV10, 0.35 (39%) in optB88-vdW and 0.16 (18%) in RPBE. On average rev-vdW-DF2 put the 7 from the gas 0.56 eV (77%) too low, the 5 splittings on the surface 0.29 eV (31%) too low and the 3 recombinations 0.28 eV (22%) too high. In rev-vdW-DF2, 29 differences between them of over 0.2 eV (0.87 on average) were 58% off, and 86% had the right sign. So rev-vdW-DF2 missed our pass mark (0.2 eV and 25%, with differences under 50% off and 85% right in sign). RPBE met it. Trends between faces are barely tested. No measured case had a halogen, a precursor or a large ligand, or was on Mo or a silicide. That check is of clean faces. Among spectators only two values were checked, water's binding among O on Ru and CO's barrier to burning among O on Rh (with 0.44 of a layer, against the measured 0.5), and the mean absolute error was 0.18 eV (20% of the mean size) in rev-vdW-DF2, 0.33 (37%) in r²SCAN+rVV10, 0.18 (21%) in optB88-vdW and 0.27 (30%) in RPBE. These are too few for a pass."], "members": [{"member": "none", "rev-vdW-DF2": 0.82, "r²SCAN+rVV10": 0.87, "optB88-vdW": 0.85, "RPBE": 0.83}, {"member": "N*, 6 in the cell, or 5.9 a nm²", "rev-vdW-DF2": 1.27, "r²SCAN+rVV10": 1.34, "optB88-vdW": 1.31, "RPBE": 1.25}, {"member": "F*, 12 in the cell, or 11.8 a nm²", "note": "Its own record lists doubts.", "rev-vdW-DF2": 1.61, "r²SCAN+rVV10": 1.53, "optB88-vdW": 1.62, "RPBE": 1.58}, {"member": "O*, 14 in the cell, or 13.8 a nm²", "note": "Its own record lists doubts. ", "rev-vdW-DF2": 0.45, "r²SCAN+rVV10": 0.62, "optB88-vdW": 0.48, "RPBE": 0.34}], "agreement": {"margin": 0.05, "all methods but RPBE": {"on_each_member's_sign": {"agree": 4, "disagree": 0}, "on_each_pair's_order": {"agree": 6, "disagree": 0}}, "all methods": {"on_each_member's_sign": {"agree": 4, "disagree": 0}, "on_each_pair's_order": {"agree": 6, "disagree": 0}}, "r²SCAN+rVV10 against rev-vdW-DF2": {"on_each_member's_sign": {"agree": 4, "disagree": 0}, "on_each_pair's_order": {"agree": 6, "disagree": 0}, "mean_difference": 0.0525, "mean_absolute_difference_as_percent_of_the_mean_size": 8.9, "mean_absolute_difference_in_changes_between_members_as_percent_of_their_mean_size": 19.6}, "optB88-vdW against rev-vdW-DF2": {"on_each_member's_sign": {"agree": 4, "disagree": 0}, "on_each_pair's_order": {"agree": 6, "disagree": 0}, "mean_difference": 0.0275, "mean_absolute_difference_as_percent_of_the_mean_size": 2.7, "mean_absolute_difference_in_changes_between_members_as_percent_of_their_mean_size": 2.3}, "RPBE against rev-vdW-DF2": {"on_each_member's_sign": {"agree": 4, "disagree": 0}, "on_each_pair's_order": {"agree": 6, "disagree": 0}, "mean_difference": -0.0375, "mean_absolute_difference_as_percent_of_the_mean_size": 4.1, "mean_absolute_difference_in_changes_between_members_as_percent_of_their_mean_size": 9.4}}}]}